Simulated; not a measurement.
{"formula": "Fe2Co3Ir4", "space_group": "C2/m", "property": "relaxed structure and formation energy", "method": {"name": "r²SCAN", "program": "dft", "known_error": "On magnetic metals in our tests, it missed measured formation enthalpies by 0.08 eV per atom and volumes by 2% on average. Its competing phases and elements may have used any of our builds. Put on one zero, their energies agreed within 0.13 meV per atom in nine of ten, but about one magnetic run in fifty ended in another state."}, "notes": ["A learned potential took the relaxation's first steps, and DFT finished it. No distortion of lower symmetry was looked for, except any that an order of spins or orbitals brings, so the crystal may be unstable against one.", "The values with spin–orbit coupling rest on a further run, with no atom moved and the spins started along c. All the others leave it out.", "The hull is built from a list of measured and predicted phases of these elements, in the same method. Most of those were relaxed by a learned potential and then loosely by DFT, which in a few left the potential's cell as it was.", "In our tests the cohesive energies of 22 transition metals missed by 0.4 eV per atom on average, and a compound carries its elements' errors in proportion.", "The states at the Fermi level are averaged over about 0.1 eV.", "A label such as Co1 counts that element's sites, in the structure's order.", "The formation energy is relative to ferromagnetic bcc Fe, ferromagnetic fcc Co (lower in r²SCAN than its usual form) and fcc Ir.", "Our list of phases has no other structure of this formula, so none was compared.", "r²SCAN puts the magnetic metals Cr, Fe and Co too low in energy beside many of their compounds, so one that has been made can seem unstable, most of all where that element is among its competing phases. In our tests, the formation energies of CoSb, Co₂P, Zr₂Co, HfCo₂, FeGe, FeSi and Cr₃Si lay about 0.1 to 0.2 eV per atom above measured ones, but those of Pt's alloys with Cr or Fe (CrPt₃, FePt, FePt₃ and Fe₃Pt) lay about as far below.", "r²SCAN can give a metal moments that are too large, or that the real one lacks, and can choose the wrong order."], "values": {"formation_energy_eV_per_atom": -0.011, "energy_above_hull_meV_per_atom": 95, "cohesive_energy_eV_per_atom": 5.79, "band_gap_eV": 0.0, "states_at_fermi_level_per_eV_per_atom": 0.84, "unenhanced_sommerfeld_coefficient_mJ_per_K2_per_mol_of_atoms": 1.97, "density_g_per_cm3": 15.21, "volume_Å3_per_atom": 12.83, "magnetic_order": "ferromagnetic", "kind_of_order_is_decided_in_this_method": true, "net_moment_μB_per_formula_unit": 12.58, "formation_energy_with_spin_orbit_eV_per_atom": -0.019, "band_gap_with_spin_orbit_eV": 0.0, "states_at_fermi_level_with_spin_orbit_per_eV_per_atom": 0.81, "dimensions_of_bonding": 3, "is_polar": false, "nearest_neighbours_Å": {"Fe–Co": 2.47, "Fe–Ir": 2.55, "Co–Ir": 2.58}, "neighbours": {"Fe": "5 Co (2 at 2.47, 2 at 2.61 and 1 at 2.65 Å), 3 Ir (1 at 2.55 and 2 at 2.59 Å) and 4 Fe at 2.70 Å [cuboctahedron]", "Co1": "6 Ir (4 at 2.58 and 2 at 2.61 Å), 4 Fe at 2.61 Å and 2 Co at 2.70 Å [cuboctahedron]", "Co2": "3 Fe (2 at 2.47 and 1 at 2.65 Å), 7 Ir at 2.61 to 2.71 Å and 2 Co at 2.70 Å [anticuboctahedron]", "Ir1": "2 Fe at 2.59 Å, 4 Co (3 at 2.61 and 1 at 2.71 Å) and 6 Ir (2 at 2.65, 2 at 2.68 and 2 at 2.70 Å) [anticuboctahedron]", "Ir2": "1 Fe at 2.55 Å, 6 Co (2 at 2.58, 2 at 2.65 and 2 at 2.67 Å) and 5 Ir (1 at 2.60, 2 at 2.65 and 2 at 2.70 Å) [anticuboctahedron]"}, "lowest_mixture_of_other_formulas": [{"formula": "FeIr7", "space_group": "Fm-3m", "share_of_atoms": 0.508, "formation_energy_eV_per_atom": -0.071, "structure_is_from": "Alexandria"}, {"formula": "Fe3Co4", "space_group": "I4/mmm", "share_of_atoms": 0.37, "formation_energy_eV_per_atom": -0.189, "structure_is_from": "Alexandria"}, {"formula": "Co", "share_of_atoms": 0.122}], "energy_above_that_mixture_meV_per_atom": 95}, "structure": {"cell": {"a": 13.604, "b": 2.696, "c": 6.922, "beta": 114.57}, "sites": [["Fe", "4i", 0.3383, 0, 0.0124], ["Co", "2a", 0, 0, 0], ["Co", "4i", 0.1491, 0, 0.6796], ["Ir", "4i", 0.1873, 0, 0.325], ["Ir", "4i", 0.479, 0, 0.6666]], "relaxed_in": "r²SCAN", "before_relaxation": {"source": "a calculated one from the Alexandria database", "space_group": "C2/m", "cell": {"a": 13.634, "b": 2.691, "c": 6.98, "beta": 115.1}, "sites": [["Fe", "4i", 0.3356, 0, 0.0084], ["Co", "2a", 0, 0, 0], ["Co", "4i", 0.1488, 0, 0.6761], ["Ir", "4i", 0.1866, 0, 0.3252], ["Ir", "4i", 0.4813, 0, 0.6685]]}}, "run_times": {"relaxation_and_ground_state": ["The learned potential PET-OMat, first guess at the structure, which DFT may not use (9 atoms): 8 s on 4 vCPUs (Intel Xeon).", "r²SCAN single point, 2 runs (9 atoms): 12 s (320 k-points, light settings) and 13 s (80 k-points, spin-polarised) on 4 vCPUs.", "r²SCAN single point, 33 runs (spin-polarised): from 9 s (9 atoms, 320 k-points, light settings) to 43 s (18 atoms, 160 k-points, light settings) on 16 vCPUs, summing to 11 min.", "r²SCAN relaxation, 5 runs (spin-polarised): from 28 s (9 atoms, 405 k-points, 8 steps) to 2.6 min (36 atoms, 105 k-points, 9 steps) on 16 vCPUs (AMD EPYC), summing to 5.2 min.", "r²SCAN single point with band energies, 2 runs (9 atoms, 864 k-points, bands at 257 k-points, spin-polarised): 27 to 39 s each on 16 vCPUs (AMD EPYC).", "r²SCAN single point with density of states (9 atoms, 225 k-points, 1,800-point k-mesh for the density of states, spin-polarised): 20 s on 16 vCPUs (AMD EPYC).", "r²SCAN+SOC single point with density of states (9 atoms, 225 k-points, 1,800-point k-mesh for the density of states): 71 s on 16 vCPUs (AMD EPYC).", "Together these used 5.2 vCPU-hours."]}}